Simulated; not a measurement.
{"formula": "Tb2Co2Al", "space_group": "Immm", "property": "altermagnetism and spin splitting", "method": {"name": "r²SCAN", "program": "our DFT code", "known_error": "Its classing of a given order agreed with a second analysis for all 137 antiferromagnets in our tests, so it is as sure as the calculated order and structure."}, "notes": ["The class leaves out the moments of the 4f electrons that are held in the core, and so holds only while those have no order of their own.", "The remaining notes are on the crystal's structure and ground state.", "Tb is calculated as trivalent, with its 4f electrons held in the core, so their moment and levels are left out. Its PAW file is pslibrary's, regenerated with an added f projector that was set by agreement with VASP.", "r²SCAN puts the magnetic metals Cr, Fe and Co too low in energy beside many of their compounds, so one that has been made can seem unstable, most of all where that element is among its competing phases.", "r²SCAN can give a metal moments that are too large, or that the real one lacks, and can choose the wrong order."], "caution": "The crystal's structure or ground state is in some doubt; see the notes after the results.", "structure": {"cell": {"a": 4.12, "b": 5.332, "c": 8.542}, "sites": [["Tb", "4i", 0, 0, 0.2951], ["Co", "4g", 0, 0.2876, 0], ["Al", "2b", 0, 0.5, 0.5]], "relaxed_in": "r²SCAN", "starting_structure": "a calculated one from the Materials Project"}, "values": {"is_altermagnet_without_4f_moments": false, "largest_spin_moment_within_a_sphere_without_4f_moments_μB": 1.19}, "ground_state": {"method": "r²SCAN", "program": "our DFT code", "energy_above_hull_meV_per_atom": 12, "magnetic_order_without_4f_moments": "antiferromagnetic"}, "notes_on_the_results": {"notes": ["In the calculated order, spins are parallel out to 2.27 Å, and opposed in all of the Co–Co pairs at 3.07 Å and in all at 4.12 Å. The real crystal's pattern can be another.", "It isn't an altermagnet, since a translation takes one spin's atoms to the other's, which makes the two spins' bands the same at every k-point. None of the orders that were searched is one.", "The remaining notes are on the crystal's structure and ground state.", "In its magnetic order, a distortion strains the crystal by up to 0.4% and shifts atoms by up to 0.02 Å, which is averaged out in the structure that is given."]}}